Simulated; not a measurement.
{"material": "amorphous Si₇₅Al₂₅ oxynitride with 5% N", "family": "silicate glasses and oxynitrides", "design": {"base": "Si", "second": "Al", "second_percent": 25, "third": null, "third_percent": 0, "fourth": null, "fourth_percent": 0, "nitrogen": 5}, "nominal_atomic_percent": {"Al": 8.84, "N": 3.23, "O": 61.42, "Si": 26.51}, "method": "One cell of this glass, which learned potentials quenched from the melt and DFT then relaxed. One cell's values scatter about the glass's. Springs kept the hot anions from pairing. So fast a quench leaves more disorder than a real glass has, and the composition may really crystallise or unmix. VASP then calculated the cells in r²SCAN+rVV10 at one k-point, without spin. A cell counts as relaxed if no force is over 0.15 eV/Å. A learned potential proposes how the ions follow a strain or a field, and directions in which it slides are pinned. That can leave one cell's modulus a fifth too high. The moduli are Voigt's averages, an upper bound. Neighbours are counted within 1.32 times the cation's usual distance to its three nearest anions, and their means are over the cations. The mean bond length averages each kind of bond's median. The formation energy is from the elements' crystals and molecules, whose runs had their own cutoff and k-meshes, with no correction. The electrons' responses are plain r²SCAN's. The spectrum is of independent electrons on a finer mesh, with the empty bands raised by HSE06's shift. Tauc's line is fitted where α is 30,000 to 200,000 per cm, and no gap is given where it ends well below the cells' lowest transitions. The index is at 633 nm, from ε∞ in a finite field, with that spectrum's dispersion.", "check_against_measurements": {"summary": "Against measurements on dense films and bulk glasses of oxides and oxynitrides, this method's mean error, and its root-mean-square error in a change, were: density 1% low and 5% (45 cases); Young's modulus 18% low and 21% (29 cases); index 1% high and 3% (34 cases); dielectric constant κ 3% low and 37% (76 cases); Tauc gap 13% low and 23% (31 cases, and 1 with no value). Over amorphous materials of all sorts, they were 1% high and 2% for 50 bond lengths, and 1% high and 13% for 53 coordination numbers. No formation energy or thermal conductivity was compared.", "properties": {"density": {"bar": "met", "least_change_taken_as_resolved": "12%"}, "Young's modulus": {"bar": "missed, with an error in a change of 21% (23% among films), against a bar of 11% and 64% for predicting no change", "least_change_taken_as_resolved": "26%"}, "refractive index": {"bar": "missed, with an error in a change of 4.1% among films, against a bar of 3.5% and 19% for predicting no change", "least_change_taken_as_resolved": "7%"}, "dielectric constant κ": {"bar": "missed, with an error in a change of 37% (45% among films), against a bar of 15% and 90% for predicting no change", "least_change_taken_as_resolved": "57%"}, "Tauc gap": {"bar": "missed, with an error in a change of 23%, against a bar of 9% and 39% for predicting no change", "least_change_taken_as_resolved": "26%"}, "mean bond length": {"bar": "missed, with an error in a change of 2.7% among films, against a bar of 2% and 22% for predicting no change", "least_change_taken_as_resolved": "4%"}, "mean coordination number": {"bar": "missed, with an error in a change of 13% (15% among films), against a bar of 10% and 69% for predicting no change", "least_change_taken_as_resolved": "17%"}}}, "atoms_in_the_cell": {"Al": 9, "N": 3, "O": 63, "Si": 27}, "density_g_per_cm3": 2.349, "youngs_modulus_gpa": 83.938, "mean_coordination": 4.028, "mean_bond_length_angstrom": 1.663, "formation_energy_ev_per_atom": -2.89, "bulk_modulus_gpa": 50.689, "shear_modulus_gpa": 34.288, "failures": [], "structure_from_the_learned_potential": {"cubic_cell_side_angstrom": 11.347, "positions_angstrom": {"Al": [[2.567, 4.366, 1.008], [5.152, 3.604, 3.03], [0.704, 7.926, 6.562], [3.799, 0.941, 0.988], [6.451, 10.691, 2.354], [0.123, 6.742, 1.389], [4.505, 6.035, 7.338], [3.226, 9.831, 6.598], [3.787, 5.941, 2.712]], "N": [[4.468, 10.292, 7.967], [6.428, 9.537, 6.329], [0.866, 6.329, 5.725]], "O": [[10.176, 5.116, 10.214], [7.752, 6.153, 10.25], [10.889, 0.817, 1.382], [3.384, 5.989, 0.871], [9.821, 10.267, 9.09], [6.035, 7.758, 4.253], [2.69, 6.859, 3.619], [5.266, 5.705, 5.851], [8.872, 1.27, 9.645], [6.255, 1.118, 6.123], [5.114, 9.883, 10.411], [1.063, 10.528, 3.104], [0.388, 3.986, 4.522], [0.095, 6.769, 3.097], [1.419, 7.77, 0.854], [1.316, 4.666, 9.614], [4.775, 10.875, 1.41], [2.168, 0.581, 1.22], [7.983, 5.942, 7.499], [8.882, 2.653, 0.39], [7.4, 3.421, 9.397], [10.132, 1.899, 4.782], [2.499, 10.202, 9.754], [0.808, 3.974, 7.123], [9.462, 7.65, 9.473], [11.324, 2.881, 11.161], [5.475, 3.207, 7.424], [2.869, 2.942, 0.056], [10.409, 3.154, 2.398], [4.86, 2.027, 1.863], [6.711, 3.508, 2.146], [6.613, 9.285, 1.282], [4.554, 7.744, 7.48], [1.022, 1.745, 3.33], [2.856, 7.608, 10.011], [7.294, 0.816, 2.181], [6.608, 1.797, 11.232], [4.818, 3.439, 9.897], [6.006, 10.367, 3.936], [1.035, 8.625, 4.889], [3.937, 0.91, 10.296], [2.049, 10.84, 5.78], [3.999, 9.146, 5.215], [7.632, 3.516, 6.166], [5.397, 5.525, 3.265], [8.395, 11.273, 5.368], [2.035, 8.674, 7.57], [2.594, 2.672, 8.674], [3.414, 4.189, 2.546], [10.609, 8.471, 7.279], [3.11, 5.157, 7.78], [0.443, 8.61, 9.626], [10.88, 10.757, 5.177], [5.801, 5.514, 8.66], [0.858, 5.072, 0.761], [9.882, 4.892, 6.127], [7.632, 11.179, 7.913], [6.711, 8.097, 8.675], [7.674, 5.767, 4.852], [5.365, 3.099, 4.684], [4.067, 8.352, 0.931], [9.902, 6.884, 0.661], [9.977, 0.842, 7.241]], "Si": [[5.565, 9.174, 4.886], [10.385, 8.789, 8.829], [1.206, 7.035, 4.199], [0.995, 10.304, 4.707], [1.977, 4.139, 8.212], [8.283, 5.015, 6.163], [10.341, 2.316, 1.004], [5.94, 3.832, 8.823], [1.981, 8.752, 9.239], [9.327, 6.476, 10.581], [6.181, 2.734, 5.999], [0.949, 0.543, 2.219], [4.034, 10.702, 9.524], [0.18, 4.414, 10.715], [3.512, 2.513, 9.984], [6.125, 6.194, 4.599], [5.177, 9.481, 0.623], [7.176, 6.544, 8.772], [5.618, 8.94, 7.725], [0.133, 4.818, 5.893], [6.53, 2.056, 1.519], [7.943, 2.289, 10.459], [11.134, 2.696, 3.789], [7.113, 11.108, 6.357], [9.097, 0.212, 8.457], [2.867, 7.47, 0.295], [9.853, 0.55, 5.636]]}}, "structure_relaxed_by_dft": {"cubic_cell_side_angstrom": 11.318, "positions_angstrom": {"Al": [[2.545, 4.341, 1.022], [5.139, 3.59, 3.016], [0.697, 7.918, 6.555], [3.791, 0.944, 0.986], [6.471, 10.665, 2.331], [0.116, 6.728, 1.398], [4.484, 6.026, 7.312], [3.217, 9.823, 6.573], [3.774, 5.912, 2.712]], "N": [[4.459, 10.28, 7.936], [6.421, 9.507, 6.305], [0.875, 6.314, 5.733]], "O": [[10.144, 5.106, 10.178], [7.713, 6.125, 10.235], [10.834, 0.804, 1.378], [3.367, 5.961, 0.877], [9.81, 10.247, 9.096], [6.018, 7.741, 4.222], [2.694, 6.844, 3.622], [5.269, 5.697, 5.838], [8.863, 1.284, 9.618], [6.218, 1.11, 6.13], [5.111, 9.854, 10.376], [1.048, 10.488, 3.084], [0.418, 3.984, 4.503], [0.093, 6.747, 3.106], [1.417, 7.751, 0.862], [1.323, 4.657, 9.597], [4.785, 10.855, 1.398], [2.164, 0.55, 1.199], [7.963, 5.92, 7.485], [8.847, 2.67, 0.39], [7.374, 3.426, 9.359], [10.124, 1.904, 4.771], [2.5, 10.168, 9.749], [0.793, 3.944, 7.113], [9.414, 7.629, 9.452], [11.296, 2.868, 11.132], [5.435, 3.2, 7.41], [2.861, 2.913, 0.079], [10.381, 3.158, 2.389], [4.855, 2.021, 1.868], [6.698, 3.516, 2.125], [6.626, 9.26, 1.264], [4.529, 7.732, 7.46], [1.028, 1.739, 3.297], [2.858, 7.572, 9.984], [7.306, 0.825, 2.163], [6.585, 1.789, 11.187], [4.789, 3.447, 9.886], [6.002, 10.352, 3.91], [1.037, 8.604, 4.884], [3.934, 0.905, 10.272], [2.043, 10.831, 5.754], [3.99, 9.133, 5.194], [7.602, 3.5, 6.163], [5.385, 5.5, 3.252], [8.365, 11.27, 5.35], [2.03, 8.671, 7.55], [2.578, 2.646, 8.655], [3.398, 4.165, 2.555], [10.568, 8.457, 7.263], [3.104, 5.131, 7.754], [0.443, 8.554, 9.605], [10.842, 10.72, 5.154], [5.77, 5.511, 8.634], [0.85, 5.061, 0.769], [9.861, 4.863, 6.108], [7.621, 11.142, 7.901], [6.694, 8.086, 8.655], [7.664, 5.747, 4.83], [5.349, 3.083, 4.665], [4.069, 8.329, 0.932], [9.87, 6.872, 0.669], [9.964, 0.836, 7.225]], "Si": [[5.556, 9.158, 4.858], [10.352, 8.762, 8.818], [1.208, 7.015, 4.205], [0.989, 10.277, 4.688], [1.97, 4.116, 8.191], [8.265, 4.996, 6.147], [10.304, 2.311, 1.0], [5.906, 3.834, 8.804], [1.981, 8.723, 9.22], [9.287, 6.457, 10.565], [6.149, 2.724, 5.991], [0.937, 0.527, 2.193], [4.032, 10.677, 9.494], [0.176, 4.405, 10.69], [3.494, 2.501, 9.968], [6.116, 6.179, 4.575], [5.181, 9.455, 0.618], [7.152, 6.531, 8.753], [5.599, 8.921, 7.699], [0.142, 4.802, 5.881], [6.525, 2.059, 1.506], [7.922, 2.298, 10.421], [11.12, 2.699, 3.771], [7.092, 11.079, 6.346], [9.086, 0.212, 8.446], [2.866, 7.446, 0.301], [9.832, 0.555, 5.619]]}}, "run_times": ["melt and quench on the learned potential PET-MAD-S 1.6 (with VASP's single points, to correct its pressure), 6 runs (99 to 102 atoms): 2,800 to 7,708 s each on 4 vCPUs (AMD EPYC, Intel Xeon).", "r²SCAN+rVV10 relaxation in VASP, 6 runs (99 to 102 atoms): 373 to 1,316 s each on 16 vCPUs (AMD EPYC).", "r²SCAN response to a field in VASP, 4 runs (99 atoms): 1,280 to 1,592 s each on 16 vCPUs (AMD EPYC).", "r²SCAN response to a field in VASP (again, by damped steps, as the Born charges had missed their sum rule), 3 runs (99 atoms): 1,420 to 2,184 s each on 16 vCPUs (AMD EPYC).", "r²SCAN+rVV10 force constants in VASP, 4 runs (99 atoms): 484 to 595 s each on 16 vCPUs (AMD EPYC, Intel Xeon).", "r²SCAN+rVV10 elastic constants in VASP, 5 runs (99 to 102 atoms): 884 to 1,182 s each on 16 vCPUs (AMD EPYC).", "HSE06 levels in VASP, 4 runs (99 atoms): 92 to 196 s each on 16 vCPUs (AMD EPYC).", "r²SCAN optical spectrum in VASP, 4 runs (99 atoms): 510 to 707 s each on 16 vCPUs (AMD EPYC).", "r²SCAN+rVV10 elastic constants in VASP, with no result: 1,281 s on 16 vCPUs (AMD EPYC)."]}